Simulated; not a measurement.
{"formula": "Pb3BiV3O12", "space_group": "Cc", "property": "relaxed structure and ground state", "method": {"name": "MS2", "program": "VASP 6.6.1", "in_general": "The crystal is relaxed with density functional theory in VASP, a plane-wave PAW code, using MS2, a meta-GGA functional, with spin. DFT starts from a learned potential's guess (PET-MAD or PET-OMat) where that lies near the starting structure, and from the starting structure too where the guess goes far. A few collinear magnetic orders are tried wherever a moment survives, and the relaxation keeps the starting symmetry unless such an order lowers it. All this is at 0 K, for perfectly ordered crystals, without zero-point energy, spin–orbit coupling, a Hubbard U or long-range dispersion forces. VASP gives the energies, forces and stresses, and our own optimiser moves the atoms and the cell, with the stress corrected for the finite cutoff. In our tests, runs on one structure settled in states up to 0.17 eV per atom apart, and volumes were up to 8% too small.", "caveats": ["Spin–orbit coupling, which is left out, may narrow this gap. In our tests on 266 insulators with bismuth, pooled over methods from PBE and r²SCAN to hybrids and G₀W₀, it took 0.45 eV off the gap in the median, and up to 1.7.", "The real crystal is cubic, with Pb and Bi mixed on one site. This is an ordered model of it."]}, "structure": {"cell": {"a": 10.769, "b": 15.224, "c": 9.32, "beta": 125.29}, "sites": [["Pb", "4a", 0, -0.0012, 0], ["Pb", "4a", 0.082, 0.4221, 0.3461], ["Pb", "4a", 0.0955, 0.2507, 0.6851], ["Bi", "4a", 0.3365, 0.165, 0.345], ["V", "4a", 0.2523, 0.3719, 0.0988], ["V", "4a", 0.3133, 0.0629, 0.969], ["V", "4a", 0.4428, 0.3104, 0.7148], ["O", "4a", 0.0532, 0.1169, 0.1918], ["O", "4a", 0.0679, 0.3468, 0.9214], ["O", "4a", 0.1478, 0.0802, 0.7702], ["O", "4a", 0.2522, 0.3289, 0.5707], ["O", "4a", 0.2596, 0.4042, 0.278], ["O", "4a", 0.2819, 0.0768, 0.1304], ["O", "4a", 0.3135, 0.457, 0.0371], ["O", "4a", 0.3621, 0.279, 0.1543], ["O", "4a", 0.3819, 0.0426, 0.4888], ["O", "4a", 0.4447, 0.1339, 0.9927], ["O", "4a", 0.4783, 0.2064, 0.6727], ["O", "4a", 0.488, 0.3219, 0.9219]], "relaxed_in": "MS2", "starting_structure": "a calculated one from the Materials Project", "before_relaxation": {"space_group": "Cc", "cell": {"a": 11.003, "b": 15.57, "c": 9.503, "beta": 125.3}, "sites": [["Pb", "4a", 0, 0.0002, 0], ["Pb", "4a", 0.0864, 0.4191, 0.3472], ["Pb", "4a", 0.0964, 0.2487, 0.6815], ["Bi", "4a", 0.3428, 0.1626, 0.3451], ["V", "4a", 0.2538, 0.3735, 0.096], ["V", "4a", 0.3171, 0.0626, 0.9686], ["V", "4a", 0.4443, 0.3114, 0.7163], ["O", "4a", 0.055, 0.116, 0.1949], ["O", "4a", 0.0702, 0.3467, 0.9161], ["O", "4a", 0.1553, 0.0787, 0.7672], ["O", "4a", 0.2532, 0.3279, 0.5711], ["O", "4a", 0.2575, 0.405, 0.2728], ["O", "4a", 0.2792, 0.0784, 0.1244], ["O", "4a", 0.314, 0.4598, 0.0364], ["O", "4a", 0.3662, 0.2824, 0.1552], ["O", "4a", 0.3874, 0.0427, 0.491], ["O", "4a", 0.4486, 0.1339, 0.9962], ["O", "4a", 0.4806, 0.208, 0.675], ["O", "4a", 0.4862, 0.3248, 0.9222]]}}, "values": {"volume_Å3_per_atom": 16.41, "density_g_per_cm3": 6.26, "formation_energy_eV_per_atom": -1.942, "band_gap_eV": 2.71, "least_direct_gap_eV": 2.83, "magnetic_order": "none"}, "notes_on_the_results": {"notes": ["Relaxed Pb₃BiV₃O₁₂: space group Cc, 38 atoms in the primitive cell, 16.41 Å³ per atom, 6.26 g/cm³", "Neighbours: Pb1 and Pb3 have 6 O at 2.30 to 2.80 Å. Pb2 has 6 O (3 at 2.31 to 2.37 and 3 at 2.67 to 2.78 Å). Bi has 6 O (3 at 2.17 to 2.19 and 3 at 2.58 to 2.62 Å). V1, V2 and V3 have 4 O at 1.69 to 1.74 Å [VO₄ tetrahedron, angles 107 to 113°]. O1, O8 and O11 have 1 V at 1.72 to 1.73 Å, 1 Pb at 2.36 to 2.40 Å and 1 Bi at 2.58 to 2.62 Å. O2, O6 and O9 have 1 V at 1.73 to 1.74 Å, 1 Bi at 2.17 to 2.19 Å (V–O–Bi 142 to 143°) and 1 Pb at 2.78 to 2.80 Å. O3, O4, O5, O7, O10 and O12 have 1 V at 1.69 to 1.71 Å and 2 Pb (1 at 2.30 to 2.39 and 1 at 2.64 to 2.77 Å). The shortest Pb–V distance is 3.67 Å and Bi–V 3.68 Å.", "Formation energy: −1.942 eV per atom, from fcc Pb (space group Fm-3m), rhombohedral Bi (space group R-3m), bcc V (space group Im-3m) and O₂ molecules.", "Magnetism: no moments survive from a start with parallel spins.", "Band gap (MS2): 2.71 eV, indirect, from the zone-boundary point k = (1, 0, −0.5) to a point near k = (0.06, 0.44, 0.02). The least direct gap is 2.83 eV, at a point near k = (0.04, 1, −0.43). Spin–orbit coupling, which is left out, may narrow this gap. In our tests on 266 insulators with bismuth, pooled over methods from PBE and r²SCAN to hybrids and G₀W₀, it took 0.45 eV off the gap in the median, and up to 1.7. Here k is in the reciprocal axes of the conventional cell."]}, "run_times": {"this_calculation": ["The learned potential PET-OMat, first guess at the structure, which DFT may not use (38 atoms): 11 s on 4 vCPUs (AMD EPYC).", "VASP, MS2 single point, 2 runs (38 atoms): 14 min (8 k-points, spin-polarised, light settings) and 21 min (36 k-points) on 16 vCPUs (Intel Xeon).", "The learned potential PET-OMat, finite-difference Hessian to precondition DFT's relaxation (38 atoms): 21 s on 4 vCPUs (AMD EPYC).", "VASP, MS2 relaxation (38 atoms, 8 k-points, 6 steps): 43 min on 16 vCPUs (Intel Xeon).", "VASP, MS2 single point with band energies (38 atoms, 3×3×3 k-mesh, bands at 108 k-points): 1.8 h on 16 vCPUs (Intel Xeon).", "Together these used 50 vCPU-hours."]}}